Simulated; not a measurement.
{"formula": "Zr4Mo2Sn3C3", "space_group": "C2/c", "property": "relaxed structure and formation energy", "method": {"name": "r²SCAN", "program": "dft", "known_error": "On alloys and other crystals with few anions or none in our tests, it missed measured formation enthalpies by 0.05 eV per atom and volumes by 1.5% on average. Its competing phases and elements may have used any of our builds. Put on one zero, their energies agreed within 0.13 meV per atom in nine of ten, but about one magnetic run in fifty ended in another state."}, "notes": ["A learned potential took the relaxation's first steps, and DFT finished it. No distortion of lower symmetry was looked for, except any that an order of spins or orbitals brings, so the crystal may be unstable against one.", "The values with spin–orbit coupling rest on a further run, with no atom moved. All the others leave it out.", "The hull is built from a list of measured and predicted phases of these elements, in the same method. Most of those were relaxed by a learned potential and then loosely by DFT, which in a few left the potential's cell as it was.", "In our tests the cohesive energies of 22 transition metals missed by 0.4 eV per atom on average, and a compound carries its elements' errors in proportion.", "The states at the Fermi level are averaged over about 0.1 eV.", "A label such as Zr1 counts that element's sites, in the structure's order.", "Our list of phases has no other structure of this formula, so none was compared.", "r²SCAN puts grey tin, the reference for Sn, about 0.1 eV per atom too far below white tin, the metal (against the real difference in Mehl et al., arXiv:2010.07168). So a metal's formation energy can be about 0.1 eV too high for each Sn atom, as our fit to measured intermetallics also finds, with a wide scatter. That changes its energy above the hull only where elemental Sn is a competing phase."], "structure": {"cell": {"a": 9.939, "b": 5.751, "c": 14.454, "beta": 103.4}, "sites": [["Zr", "8f", 0.113, 0.0814, 0.089], ["Zr", "8f", 0.219, 0.0848, 0.4112], ["Mo", "8f", 0.061, 0.4132, 0.924], ["Sn", "4e", 0, 0.8885, 0.25], ["Sn", "8f", 0.1537, 0.4312, 0.2496], ["C", "4c", 0.25, 0.25, 0], ["C", "8f", 0.0814, 0.2559, 0.5]], "relaxed_in": "r²SCAN", "before_relaxation": {"source": "a calculated one from the Open Quantum Materials Database", "space_group": "C2/c", "cell": {"a": 9.948, "b": 5.76, "c": 14.56, "beta": 103.22}, "sites": [["Zr", "8f", 0.1128, 0.0808, 0.0889], ["Zr", "8f", 0.2189, 0.0847, 0.4112], ["Mo", "8f", 0.0608, 0.4135, 0.9238], ["Sn", "4e", 0, 0.8884, 0.25], ["Sn", "8f", 0.1548, 0.4282, 0.2496], ["C", "4c", 0.25, 0.25, 0], ["C", "8f", 0.081, 0.2571, 0.5]]}}, "values": {"formation_energy_eV_per_atom": -0.569, "energy_above_hull_meV_per_atom": 76, "cohesive_energy_eV_per_atom": 6.12, "band_gap_eV": 0.0, "states_at_fermi_level_per_eV_per_atom": 0.52, "unenhanced_sommerfeld_coefficient_mJ_per_K2_per_mol_of_atoms": 1.22, "density_g_per_cm3": 7.84, "volume_Å3_per_atom": 16.74, "magnetic_order": "none", "formation_energy_with_spin_orbit_eV_per_atom": -0.57, "band_gap_with_spin_orbit_eV": 0.0, "states_at_fermi_level_with_spin_orbit_per_eV_per_atom": 0.52, "dimensions_of_bonding": 3, "is_polar": false, "nearest_neighbours_Å": {"Mo–C": 2.16, "Zr–C": 2.29, "Mo–Sn": 3.0}, "neighbours": {"Zr1 and Zr2": "3 C at 2.29 to 2.31 Å, 4 Mo at 3.00 to 3.36 Å, 3 Sn at 3.01 to 3.03 Å and 5 Zr at 3.14 to 3.34 Å", "Mo": "3 C (1 at 2.16 and 2 at 2.18 Å), 1 Mo at 2.92 Å, 3 Sn (1 at 3.00, 1 at 3.01 and 1 at 3.03 Å) and 8 Zr at 3.00 to 3.36 Å", "Sn1 and Sn2": "2 Mo at 3.00 to 3.03 Å, 4 Zr at 3.01 to 3.03 Å and 6 Sn (2 at 3.04 to 3.06 and 4 at 3.45 to 3.48 Å)", "C1": "2 Mo at 2.16 Å and 4 Zr at 2.29 Å [CMo₂Zr₄ octahedron, angles 85 to 95°]", "C2": "2 Mo at 2.18 Å and 4 Zr (2 at 2.29, 1 at 2.30 and 1 at 2.31 Å) [CMo₂Zr₄ octahedron, angles 84 to 98°]"}, "lowest_mixture_of_other_formulas": [{"formula": "Zr3SnC2", "space_group": "P6_3/mmc", "share_of_atoms": 0.667, "formation_energy_eV_per_atom": -0.951, "structure_is_by_analogy": true}, {"formula": "Sn", "share_of_atoms": 0.139}, {"formula": "Mo", "share_of_atoms": 0.111}, {"formula": "Mo2C", "space_group": "Pbcn", "share_of_atoms": 0.083, "formation_energy_eV_per_atom": -0.132, "structure_is_from": "the Materials Project"}], "energy_above_that_mixture_meV_per_atom": 76}, "notes_on_the_results": {"notes": ["Through its 3 C, each Zr shares edges with 2 Zr and 1 Mo, and corners with 5 Zr (Zr–C–Zr 92 to 180°) and 4 Mo. Through its 3 C, Mo shares edges with 2 Zr and 1 Mo, and corners with 8 Zr and 1 Mo (Mo–C–Mo 180°). That count leaves out Sn.", "The formation energy is relative to ω-Zr (lower in r²SCAN than its usual form), bcc Mo, grey Sn and graphite.", "No lower state came from starting with parallel or opposed spins."]}, "run_times": {"relaxation_and_ground_state": ["The learned potential PET-MAD, first guess at the structure, which DFT may not use (24 atoms): 16 s on 4 vCPUs (AMD EPYC).", "r²SCAN single point (24 atoms, 24 k-points, spin-polarised): 28 s on 4 vCPUs (Intel Xeon).", "r²SCAN single point, 11 runs: from 6 s (24 atoms, 96 k-points, light settings) to 83 s (48 atoms, 50 k-points, spin-polarised, light settings) on 16 vCPUs, summing to 6.5 min.", "r²SCAN relaxation (24 atoms, 96 k-points, 5 steps): 28 s on 16 vCPUs (Intel Xeon).", "r²SCAN single point with band energies (24 atoms, 120 k-points, bands at 164 k-points): 53 s on 16 vCPUs (Intel Xeon).", "r²SCAN single point with density of states (24 atoms, 50 k-points, 400-point k-mesh for the density of states): 43 s on 16 vCPUs (Intel Xeon).", "r²SCAN+SOC single point with density of states (24 atoms, 50 k-points, 400-point k-mesh for the density of states): 89 s on 16 vCPUs (Intel Xeon).", "Together these used 2.7 vCPU-hours."]}}